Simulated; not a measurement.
{"formula": "RbMnUTe3", "space_group": "P2_1/m", "property": "Bader charges", "method": {"name": "r²SCAN+rVV10, with Bader's analysis of the density", "program": "our DFT code", "known_error": "In our tests on over 100 crystals, our DFT code's and VASP's mean charges of an element differed by 0.01 e in the median, and by about 0.3 e at most, in perchlorates, where our DFT code's match a calculation with all the electrons."}, "notes": ["Sites are numbered by element in the order of the structure's list, and are given only where an element's atoms differ by 0.05 e or more.", "A Bader charge is not an oxidation state: in a salt it's usually smaller, and in an alloy it also counts how the atoms share the space.", "Our own script averages the atoms' charges, and gives any maximum of the density on a bond between two like atoms of a non-metal or metalloid to those atoms.", "The values leave out spin–orbit coupling.", "The remaining notes are on the crystal's structure and ground state.", "A partly filled 5f shell has several states in r²SCAN, and a calculation can end in one that is up to 0.1 eV per atom above the lowest, with another gap and another ranking of the magnetic orders.", "The ground state's moments on uranium are the spins alone, without the orbital moments that spin–orbit coupling brings. The real moments on uranium, and their order, may be quite different, or they may vanish.", "Spin–orbit coupling, which is left out, splits the 5f bands of uranium, and may change the band gap markedly.", "r²SCAN+rVV10 can choose the wrong magnetic order, or give one to a crystal that really has none."], "caution": "The crystal's structure or ground state is in some doubt; see the notes after the results.", "structure": {"cell": {"a": 9.917, "b": 4.477, "c": 10.449, "beta": 108.13}, "sites": [["Rb", "2e", 0.2042, 0.25, 0.2401], ["Mn", "2e", 0.0807, 0.25, 0.6029], ["U", "2e", 0.6735, 0.25, 0.1446], ["Te", "2e", 0.107, 0.25, 0.8665], ["Te", "2e", 0.5388, 0.25, 0.8306], ["Te", "2e", 0.7965, 0.25, 0.4691]], "relaxed_in": "r²SCAN+rVV10", "starting_structure": "a calculated one from the Alexandria database"}, "values": {"mean_charges_e": {"Rb": 0.8, "Mn": 0.84, "U": 1.7, "Te": -1.11}, "charges_of_unlike_sites_e": {"Te1": -1.13, "Te2": -1.17, "Te3": -1.05}, "mean_basin_volumes_Å3": {"Rb": 29.2, "Mn": 16.0, "U": 23.9, "Te": 47.8}}, "ground_state": {"method": "r²SCAN+rVV10", "program": "our DFT code", "energy_above_hull_meV_per_atom": 11, "magnetic_order": "antiferromagnetic"}, "notes_on_the_results": {"notes": ["The basins leave out 4% of the cell, where the density is under 0.001 electrons per bohr³.", "The remaining notes are on the crystal's structure and ground state.", "Calculated moments can open a gap as narrow as this crystal's in one that is really a metal, as r²SCAN's do in TaSe₂, though a real gap may also be wider."]}, "run_times": {"this_property": ["Our DFT code, r²SCAN+rVV10 single point with Bader charges (24 atoms, 56 k-points, spin-polarised): 3.7 min on 16 vCPUs (Intel Xeon)."]}}